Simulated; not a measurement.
{"series": "Capture at the levels of Sn_Si–Zr_Si in α-quartz SiO₂", "what_changes": "the charge", "about": "These values are gathered from the members' own records, and the series may have further members that aren't given here. A pair of members is compared in the methods that have both. The methods disagree on it if two put it in opposite orders, each by more than any stated margin, and it's otherwise too close to tell if one is within that margin. Signs are counted likewise. A percentage is null where the mean size is within the margin. Agreement between methods doesn't show that they're right.", "quantities": [{"quantity": "the level above the valence band, in eV", "methods_and_checks": ["DFT, in supercells of 120 to 224 sites, with the screened hybrid HSE06, r²SCAN with 1/ε∞ of exact exchange (DD-r²SCAN), the middle-range hybrid HISS and plain r²SCAN. Each has its own band edges and its own curves, along the line between the two charges' minima. A small v is a vacancy. HSE06's levels passed their lab check, missing 55 measured ones, mostly in Si, Ge and GaN, by 0.13 eV on average (10% of the gap), while HISS's and r²SCAN's failed it. HSE06's differences within a host missed by 0.14 eV, nearly their own mean size, its only three in oxides were about 0.4 eV too shallow, and no gate oxide or silicon nitride was checked."], "members": [{"member": "(+1/0)", "note": "Its own record has further notes. In Sn_Si–Zr_Si(+1), Zr has left its site. It's outside the gap in r²SCAN.", "HSE06": 0.51, "DD-r²SCAN": 2.31, "HISS": 1.19, "r²SCAN": -0.23}, {"member": "(0/-1)", "note": "Its own record has further notes. The search for starts, in HSE06 or r²SCAN, met a state well under its own lowest Sn_Si–Zr_Si(-1), at this charge or another, in which the host had rearranged further or another defect had formed. That state wasn't taken as a start.", "HSE06": 5.8, "DD-r²SCAN": 7.52, "HISS": 6.6, "r²SCAN": 4.77}], "agreement": {"margin": 0.03, "all methods": {"on_each_pair's_order": {"disagree": 0}}, "DD-r²SCAN against HSE06": {"on_each_member's_sign": {"agree": 2, "disagree": 0}, "on_each_pair's_order": {"disagree": 0}, "mean_difference": 1.76, "mean_absolute_difference_as_percent_of_the_mean_size": 55.8, "mean_absolute_difference_in_changes_between_members_as_percent_of_their_mean_size": 1.5}, "HISS against HSE06": {"on_each_member's_sign": {"agree": 2, "disagree": 0}, "on_each_pair's_order": {"disagree": 0}, "mean_difference": 0.74, "mean_absolute_difference_as_percent_of_the_mean_size": 23.5, "mean_absolute_difference_in_changes_between_members_as_percent_of_their_mean_size": 2.3}, "r²SCAN against HSE06": {"on_each_pair's_order": {"disagree": 0}, "mean_difference": -0.885, "mean_absolute_difference_as_percent_of_the_mean_size": 28.1, "mean_absolute_difference_in_changes_between_members_as_percent_of_their_mean_size": 5.5}}}, {"quantity": "the mean of the two charges' relaxation energies, in eV", "methods_and_checks": ["DFT, in supercells of 120 to 224 sites, with the screened hybrid HSE06, r²SCAN with 1/ε∞ of exact exchange (DD-r²SCAN), the middle-range hybrid HISS and plain r²SCAN. Each has its own band edges and its own curves, along the line between the two charges' minima. A small v is a vacancy. These missed their lab check: 20 in HSE06, mostly in GaN, were too large by 0.17 eV on average (53% of their mean), as an offset and not a factor, though changes within a host were good to 28%."], "members": [{"member": "(+1/0)", "note": "Its own record has further notes. In Sn_Si–Zr_Si(+1), Zr has left its site. HSE06's, HISS's and r²SCAN's rest on an extended curve.", "HSE06": 1.93, "DD-r²SCAN": 2.34, "HISS": 2.25}, {"member": "(0/-1)", "note": "Its own record has further notes.", "HSE06": 2.04, "DD-r²SCAN": 2.35, "HISS": 2.3, "r²SCAN": 1.95}]}, {"quantity": "the classical barrier to capturing a hole, in eV, where the level is in the gap and the curves give one under 2.5", "methods_and_checks": ["DFT, in supercells of 120 to 224 sites, with the screened hybrid HSE06, r²SCAN with 1/ε∞ of exact exchange (DD-r²SCAN), the middle-range hybrid HISS and plain r²SCAN. Each has its own band edges and its own curves, along the line between the two charges' minima. A small v is a vacancy. These missed their lab check: half of 16 in HSE06 were 0.12 to 2.3 eV where the measured activation energy is under 0.09, so a high one doesn't show that the real capture is slow."], "members": [{"member": "(+1/0)", "note": "Its own record has further notes. In Sn_Si–Zr_Si(+1), Zr has left its site. HSE06's and DD-r²SCAN's rest on an extended curve.", "DD-r²SCAN": 0.01}, {"member": "(0/-1)", "note": "Its own record has further notes. HSE06's is over 2.5."}]}]}